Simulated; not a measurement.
{"film": "amorphous In–Ga–Zn oxide (In:Ga:Zn = 3:1:1)", "defect": "one H in an oxygen vacancy", "method": "Plane-wave PAW DFT in VASP 6.6.1, with the potentials In_d, Ga_d_GW, Zn, O and H, at 450 eV, in a periodic amorphous cell of about 72 metal atoms, made self-consistent at the one k-point (¼, ¼, ¼). Each run begins with a rough one in PBEsol, which in a charged cell gives a BRMIX warning, as it starts from neutral atoms. Every run is a single point at a structure that r²SCAN relaxed in our DFT code, in a cell that a learned potential had quenched. A defect's structure is a minimum from a search about one site. It needn't be the lowest there, nor its charge the stable one. The cell has one defect for about 100 O, and a uniform background cancels any charge. Its O are matched to the perfect film's by the least movement, which also names any vacant site, and a distance from the defect is from the nearest of that site and its H. r²SCAN and LAK are meta-GGAs, and HSE06 is a screened hybrid. A quadrupole coupling, as NMR sees it, is C_Q = eQV_zz/h, where V_zz is the largest principal value in size of the electric field gradient at the nucleus, with the atoms at rest and no spin. η is that tensor's asymmetry, from 0 to 1, and near 1 the sign of C_Q means little. Q is 2.85783 for ²H, −25.58 for ¹⁷O, 772 for ¹¹⁵In, 107 for ⁷¹Ga and 122 for ⁶⁷Zn, in mb (Pyykkö, Mol. Phys. 116, 1328, 2018), the last good to 8%. The cores are frozen, so their polarisation is left out. The atoms described are any H, any hydroxyl's O, the nearest metal to any H on metal and, where electrons are trapped, the nearby metal or pair of metals whose spheres gain most s electrons in r²SCAN. Beside an H, those must also match the metals that hold the electrons in our DFT code. If that leaves no O or no metal, the most changed one is added, which is that within 4 Å whose 1s level the defect moves most, up or down. In, Ga and Zn count as bonded to O within 2.65, 2.35 and 2.5 Å, and to H within 2.45, 2.2 and 2.25, and H to O within 1.3.", "film's_making": "The film is modelled by 8 cubic, periodic and stoichiometric cells of 168 atoms, with no surface and no hydrogen of their own. A learned potential cooled each from a melt, at 10 K/ps from 1,900 to 700 K, at no pressure. r²SCAN relaxed the cells to zero pressure, though a cube keeps a shear stress of about 1 GPa, and aged them: it put a vacancy (neutral, and +2) or a proton at each O, or a hydride beside each metal atom, relaxed, undid that and relaxed again, and kept any form that was over 0.04 eV lower with no O–O or metal–metal bond. A wider search can still find lower ones. A sputtered or ALD film isn't made so, and its structure may differ.", "known_errors": "Against PySCF's r²SCAN with all electrons in 11 small molecules, the gradients at In, Ga and Zn were on average 10 to 12% too small with the usual potentials, and 2 to 4% with semicore ones, which free the next s and p shells. With either they were about 4% too small at O, and 3% too large at H. In four cells of amorphous InGaZnO₄, semicore potentials raised In's by 10%, Ga's by 9% and Zn's by 4%. No value here is corrected for that. In five defects' cells with the usual potentials, a cutoff of 600 eV or four k-points moved an element's in r²SCAN by under 1% on average. No larger cell was tried, and no second code has repeated a film.", "lab_check": "Against seven measured couplings of Zn, Ga and O in crystalline oxides and hydroxides, r²SCAN's median miss was 20%, which misses our bar of 15%, LAK's 20% and HSE06's 18%. r²SCAN's were 20 to 26% too small at three Ga, 43% at the one Zn, and up to 17% too large at three O. With semicore potentials, which we tried afterwards, its median miss was 18%. We found none at In or H, or in a film.", "series": "Quadrupole couplings: single H atoms in oxygen vacancies in amorphous In–Ga–Zn oxide (In:Ga:Zn = 3:1:1)", "cell": {"name": "cell 8, site 108", "atoms_with_no_defect": "In42 Ga14 Zn14 O98", "side_Å": 12.97, "film's_density_g/cm³": 6.27}, "charge": "+1", "hydrogen_is": "H on metal", "metals_about_the_vacant_site_in_the_perfect_film": "In2Zn2", "atoms_within_4_Å_of_the_defect_or_described_below,_by_their_numbers_in_this_cell,_xyz_in_Å": "the vacant site: -0.31 0.12 0.45; H 167: 0.00 0.00 0.00; Zn 65: 0.32 1.31 1.01; In 22: 1.48 -0.93 -0.37; O 114: 0.07 -0.24 2.52; Zn 66: -1.90 1.00 -0.95; In 38: -1.56 -1.36 1.67; O 134: -2.61 -0.04 0.49; O 129: -0.21 2.29 -0.83; O 154: -0.88 -0.03 -2.32; O 72: 0.18 -2.38 1.07; O 117: 2.20 0.64 -1.62; O 108: -0.57 2.40 2.43; O 104: 2.04 2.09 1.48; In 29: 0.28 1.65 -2.83; Zn 56: -0.88 0.91 3.71; O 81: 3.26 -0.89 0.82; O 149: 1.87 -2.82 -1.01; In 9: 1.21 -2.07 2.93; O 98: -2.91 1.19 3.17", "nuclei": [{"nucleus": "²H of atom 167", "is": "an H on metal", "neighbours_(and_how_many_O_each_metal_has)": "Zn at 1.68 Å (4 O), In at 1.79 Å (4 O); nearest O at 2.44 and 2.48 Å", "C_Q_MHz": {"r²SCAN": 0.051, "LAK": 0.053, "HSE06": 0.053}, "η": {"r²SCAN": 0.66, "LAK": 0.65, "HSE06": 0.7}}, {"nucleus": "¹⁷O of atom 114", "is": "the most changed O within 4 Å", "neighbours_(and_how_many_O_each_metal_has)": "Zn at 1.90 Å (4 O), In at 2.15 Å (5 O), Zn at 2.17 Å (4 O), In at 2.20 Å (5 O)", "from_the_defect_Å": 2.13, "in_the_perfect_film": "Zn at 1.96 Å (3 O), Ga at 1.97 Å (5 O), In at 2.26 Å (6 O), In at 2.28 Å (5 O)", "moved_from_there_Å": 1.73, "in_the_perfect_film_in_r²SCAN": {"C_Q_MHz": -1.28, "η": 0.3}, "C_Q_MHz": {"r²SCAN": -1.55, "LAK": -1.47, "HSE06": -1.67}, "η": {"r²SCAN": 0.26, "LAK": 0.27, "HSE06": 0.36}}, {"nucleus": "⁶⁷Zn of atom 65", "is": "the nearest metal to an H on metal", "neighbours": "O at 1.94, 2.00, 2.15 and 2.17 Å; H at 1.68 Å; nearest metal In at 2.88 Å", "from_the_defect_Å": 1.45, "in_the_perfect_film": "O at 1.91, 1.93, 1.95 and 2.09 Å; nearest metal In at 2.81 Å", "moved_from_there_Å": 0.69, "in_the_perfect_film_in_r²SCAN": {"C_Q_MHz": 29.2, "η": 0.36}, "C_Q_MHz": {"r²SCAN": -12.2, "LAK": -13.0, "HSE06": -13.1}, "η": {"r²SCAN": 0.76, "LAK": 0.71, "HSE06": 0.69}}], "other_atoms_within_4_Å": {"columns": "the atom (and its neighbours), its distance from the defect in Å, C_Q in MHz in the perfect film in r²SCAN, the same here in r²SCAN, LAK and HSE06, and η here in r²SCAN", "rows": ["In 22 (4 O and 1 H, was 5 O) 1.79 291 -320 -319 -337 0.73", "Zn 66 (4 O) 2.29 29.7 23.8 24.4 24.3 0.68", "In 38 (5 O) 2.29 281 135 132 143 0.74", "O 134 (In2Zn) 2.31 3.90 5.09 4.69 5.36 0.36", "O 129 (In2Zn2, was In2Zn) 2.44 4.13 3.04 2.81 3.20 0.68", "O 154 (InGaZn) 2.48 -3.26 -3.03 -2.81 -3.24 1.00", "O 72 (In4) 2.62 2.64 1.55 1.42 1.73 0.94", "O 117 (In2Zn2, was InZn2) 2.81 4.87 3.66 3.42 3.83 0.70", "O 108 (In2Zn2) 3.03 2.26 -2.11 -1.96 -2.28 0.32", "O 104 (In2Zn, was In2Zn2) 3.23 3.49 -3.96 -3.68 -4.24 0.96", "In 29 (6 O, was 5 O) 3.29 229 281 278 293 0.63", "Zn 56 (4 O, was 3 O) 3.40 48.8 31.5 32.2 32.2 0.75", "O 81 (In2Ga, was In3Ga) 3.47 3.78 4.45 4.15 4.69 0.55", "O 149 (In3) 3.53 5.24 5.09 4.62 5.38 0.42", "In 9 (5 O, was 6 O) 3.64 185 224 221 234 0.53", "O 98 (In3Zn, was In3) 3.91 3.72 1.99 1.92 -2.12 0.99"]}, "run_times": ["r²SCAN ground state, with core levels and field gradients, in VASP, 2 runs (168 atoms): 656 to 690 s each on 16 vCPUs (AMD EPYC).", "LAK ground state, with core levels and field gradients, in VASP (168 atoms): 566 s on 16 vCPUs (Intel Xeon).", "HSE06 ground state, with core levels and field gradients, in VASP (168 atoms): 3,285 s on 16 vCPUs (AMD EPYC)."]}